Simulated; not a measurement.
{"formula": "C28H36N2O4S2", "space_group": "P-1", "property": "refractive index and optical absorption", "method": {"name": "r²SCAN+rVV10 by independent particles, moved to HSE06's gap, without excitons, local fields, phonons or spin–orbit coupling", "program": "dft", "known_error": "In our tests on three crystals of molecules or rare-gas atoms the refractive index was 6 to 9% too high, partly because their relaxed cells are denser than the measured ones."}, "notes": ["Local fields, which are strong in a molecule or a molecular ion, would lower the index most along its bonds, and can halve the birefringence, though they hardly changed a carbonate's.", "The onsets rest on HSE06's gap, which is too narrow in such crystals, and leave out excitons, which lower a real edge and so take back much of that error, or reverse it. In our two tests, that gap lay 0.3 and 0.4 eV above the measured edge of absorption.", "Coordinates of k are in the reciprocal axes of the conventional cell.", "The remaining notes are on the crystal's structure and ground state.", "In a crystal of molecules, the gap in r²SCAN+rVV10 was typically 35 to 45% narrower than by G₀W₀ in our tests."], "structure": {"cell": {"a": 4.827, "b": 8.577, "c": 16.007, "alpha": 73.79, "beta": 83.6, "gamma": 75.6}, "sites": [["C", "2i", 0.0122, 0.288, 0.1699], ["C", "2i", 0.0136, 0.8052, 0.8961], ["C", "2i", 0.1572, 0.7092, 0.5354], ["C", "2i", 0.2431, 0.1927, 0.2346], ["C", "2i", 0.2313, 0.7049, 0.9644], ["C", "2i", 0.2539, 0.7945, 0.0322], ["C", "2i", 0.313, 0.7188, 0.4585], ["C", "2i", 0.3539, 0.6367, 0.3874], ["C", "2i", 0.3566, 0.1712, 0.6444], ["C", "2i", 0.3502, 0.3407, 0.7509], ["C", "2i", 0.4604, 0.7721, 0.1752], ["C", "2i", 0.4443, 0.9303, 0.4995], ["C", "2i", 0.4643, 0.6903, 0.102], ["C", "2i", 0.4791, 0.8398, 0.4382], ["H", "2i", 0.0164, 0.6268, 0.5663], ["H", "2i", 0.0548, 0.4101, 0.1352], ["H", "2i", 0.0418, 0.8288, 0.0637], ["H", "2i", 0.0708, 0.9234, 0.8614], ["H", "2i", 0.1966, 0.1612, 0.0712], ["H", "2i", 0.1938, 0.0747, 0.2725], ["H", "2i", 0.1952, 0.6864, 0.7949], ["H", "2i", 0.1741, 0.5858, 0.9974], ["H", "2i", 0.1249, 0.3371, 0.7646], ["H", "2i", 0.2624, 0.264, 0.2799], ["H", "2i", 0.2409, 0.8018, 0.2022], ["H", "2i", 0.3154, 0.9128, 0.0001], ["H", "2i", 0.3192, 0.3363, 0.9279], ["H", "2i", 0.3683, 0.4695, 0.7392], ["H", "2i", 0.4528, 0.1638, 0.2016], ["H", "2i", 0.4104, 0.5687, 0.13], ["H", "2i", 0.4424, 0.6719, 0.9323], ["H", "2i", 0.4748, 0.1089, 0.8494], ["O", "2i", 0.181, 0.096, 0.6854], ["O", "2i", 0.24, 0.5335, 0.3755], ["N", "2i", 0.4403, 0.296, 0.6696], ["S", "2i", 0.2123, 0.8523, 0.584]], "relaxed_in": "r²SCAN+rVV10", "starting_structure": "a measured one from the Crystallography Open Database"}, "values": {"refractive_index_at_long_wavelengths": 1.82, "electronic_permittivity": 3.31, "refractive_index_at_589_nm": 1.92, "refractive_index_at_589_nm_by_polarisation": {"at 49° from a": 1.6, "at 50° from a": 1.95, "at 26° from b": 2.16}, "birefringence_at_long_wavelengths": 0.4, "birefringence_at_589_nm": 0.558, "abbe_number": 7.9, "onset_of_direct_absorption_at_1_per_μm_eV": 2.98, "onset_above_band_gap_eV": 0.17, "onset_of_direct_absorption_at_10_per_μm_eV": 2.99, "direct_absorption_at_589_nm_per_μm": 0, "efficiency_of_an_ideal_solar_cell_0.5_μm_thick_by_direct_absorption_percent": 4.5}, "ground_state": {"method": "r²SCAN+rVV10", "program": "dft", "energy_above_hull_meV_per_atom": 130, "magnetic_order": "none"}, "notes_on_the_results": {"notes": ["Every transition is moved up by 0.63 eV, which makes the least direct gap 2.98 eV, as in HSE06. The band gap in HSE06 is 2.81 eV, and without phonons nothing is absorbed between the two.", "The transition across r²SCAN+rVV10's least direct gap, at the zone-boundary point k = (0.5, 0.5, 0.5), is allowed: its Kane energy 2|p|²/m is 1.31 eV, as a mean over polarisations.", "Some polarisation reaches 1 per μm at 2.98 eV, and each has done so by 3.65 eV. But they don't all reach it at once until 3.93 eV.", "Up to 10 eV, the mean ε₂, smoothed by 0.1 eV, has 7 peaks, of which the lowest in energy and the most prominent are 2.7 at 3.2 eV, 1.3 at 4.0 eV, 2.2 at 5.8 eV and 2.3 at 9.1 eV.", "Sunlight (AM1.5G) offers 3.0 mA/cm² above the band gap of 2.81 eV, of which a film 500 nm thick on a mirror, with no reflection at its front, absorbs 1.9 by direct transitions. With only the radiative loss of a perfect absorber with that gap, a film's efficiency would be 4.5%.", "The remaining notes are on the crystal's structure and ground state.", "Its volume ends 6% smaller than in the measured structure from which it began. The calculation leaves out thermal and zero-point expansion."]}, "run_times": {"this_property": ["HSE06 single point with band energies (72 atoms, 18 k-points, bands at 6 k-points): 75 s on 32 vCPUs (Intel Xeon).", "r²SCAN+rVV10 single point with independent-particle optics (72 atoms, 30 k-points, 256 bands, k·p interpolation between the k-points): 1.9 min on 16 vCPUs (Intel Xeon).", "r²SCAN+rVV10 single point with independent-particle optics (72 atoms, 30 k-points, 1 k-point for the optics, 90 empty bands): 41 s on 16 vCPUs (Intel Xeon).", "Together these used 81 vCPU-minutes."]}}